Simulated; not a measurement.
{"formula": "CoRhIr2", "space_group": "I4/mmm", "property": "band gap", "method": {"name": "HSE06, without phonons or spin–orbit coupling", "program": "dft", "known_error": "In our tests HSE06 closed several narrow gaps, of up to 0.3 eV, and an optical one of 0.75 eV. A zero can also be false where the real crystal has a lower symmetry."}, "notes": ["The remaining notes are on the crystal's structure and ground state.", "r²SCAN puts the magnetic metals Cr, Fe and Co too low in energy beside many of their compounds, so one that has been made can seem unstable, most of all where that element is among its competing phases.", "r²SCAN can give a metal moments that are too large, or that the real one lacks, and can choose the wrong order."], "structure": {"cell": {"a": 3.798, "c": 7.452}, "sites": [["Co", "2a", 0, 0, 0], ["Rh", "2b", 0, 0, 0.5], ["Ir", "4d", 0, 0.5, 0.25]], "relaxed_in": "r²SCAN", "starting_structure": "a calculated one from the Alexandria database"}, "values": {"band_gap_eV": 0.0}, "ground_state": {"method": "r²SCAN", "program": "dft", "energy_above_hull_meV_per_atom": 19, "band_gap_eV": 0.0, "band_gap_with_spin_orbit_eV": 0.0, "magnetic_order": "ferromagnetic"}, "notes_on_the_results": {"notes": ["Neither spin has a gap at the Fermi level in HSE06."]}, "run_times": {"this_property": ["HSE06 single point with band energies (4 atoms, 245 k-points, bands at 13 k-points, spin-polarised): 25 s on 16 vCPUs (Intel Xeon).", "HSE06 single point (4 atoms, 245 k-points, spin-polarised): 6 s on 16 vCPUs (AMD EPYC).", "Together these used 8.3 vCPU-minutes."]}}